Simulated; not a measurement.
{"formula": "Rb6Be8O11", "space_group": "P-1", "property": "refractive index and optical absorption", "method": {"name": "r²SCAN by independent particles, moved to HSE06's gap, without excitons, local fields, phonons or spin–orbit coupling", "program": "dft", "known_error": "In our tests on 54 crystals with direct gaps over 1.2 eV, it missed the refractive index measured below the gap by 3% on average, while Abbe numbers were about a quarter too high, and absorption near the edge was often only half the measured."}, "notes": ["The onsets rest on HSE06's gap, which is too narrow in such oxides, and leave out excitons, which lower a real edge and so take back some of that error: little of it in MgO, and more than all of it in cubic Li₂O.", "The remaining notes are on the crystal's structure and ground state.", "The gap in r²SCAN is typically 20 to 30% too narrow, by our tests."], "values": {"refractive_index_at_long_wavelengths": 1.6, "electronic_permittivity": 2.57, "refractive_index_at_589_nm": 1.62, "refractive_index_at_589_nm_by_polarisation": {"at 45° from a": 1.61, "at 37° from b": 1.61, "at 46° from c": 1.63}, "birefringence_at_long_wavelengths": 0.022, "birefringence_at_589_nm": 0.024, "abbe_number": 52, "onset_of_direct_absorption_at_1_per_μm_eV": 4.76, "onset_above_band_gap_eV": 0.35, "onset_of_direct_absorption_at_10_per_μm_eV": 6.71, "direct_absorption_at_589_nm_per_μm": 0, "efficiency_of_an_ideal_solar_cell_0.5_μm_thick_by_direct_absorption_percent": 0.0}, "structure": {"cell": {"a": 6.038, "b": 7.129, "c": 8.925, "alpha": 100.11, "beta": 100.12, "gamma": 95.54}, "sites": [["Rb", "2i", 0.0212, 0.7764, 0.4193], ["Rb", "2i", 0.2383, 0.3729, 0.0242], ["Rb", "2i", 0.2568, 0.8096, 0.8049], ["Be", "2i", 0.1664, 0.968, 0.1439], ["Be", "2i", 0.4244, 0.1126, 0.4323], ["Be", "2i", 0.4875, 0.774, 0.2563], ["Be", "2i", 0.4679, 0.4782, 0.6019], ["O", "1a", 0, 0, 0], ["O", "2i", 0.199, 0.1003, 0.3043], ["O", "2i", 0.2945, 0.7873, 0.1236], ["O", "2i", 0.407, 0.0552, 0.6082], ["O", "2i", 0.4392, 0.6576, 0.5263], ["O", "2i", 0.4102, 0.4224, 0.746]], "relaxed_in": "r²SCAN", "starting_structure": "a guess, made by putting other elements into another crystal's structure, and relaxing or resizing it with learned potentials"}, "ground_state": {"method": "r²SCAN", "program": "dft", "energy_above_hull_meV_per_atom": 23, "magnetic_order": "none"}, "notes_on_the_results": {"notes": ["Every transition is moved up by 0.98 eV, which makes the least direct gap 4.47 eV, as in HSE06. The band gap in HSE06 is 4.41 eV, and without phonons nothing is absorbed between the two.", "The transition across r²SCAN's least direct gap, at Γ, is weak: its Kane energy 2|p|²/m is 0.17 eV, as a mean over polarisations. The first transition at that point whose mean Kane energy is 1 eV or more lies 1.93 eV higher.", "Some polarisation reaches 1 per μm at 4.68 eV, and at 5.25 eV all of them do, a spread of 0.57 eV. The first polarisation lies at 18° from b and the last at 28° from a, 82° apart."]}, "run_times": {"this_property": ["HSE06 single point with band energies (25 atoms, 18 k-points, bands at 6 k-points): 23 s on 16 vCPUs (Intel Xeon).", "r²SCAN single point with independent-particle optics (25 atoms, 60 k-points, 146 bands, k·p interpolation between the k-points): 33 s on 16 vCPUs (Intel Xeon).", "r²SCAN single point with independent-particle optics (25 atoms, 60 k-points, 1 k-point for the optics, 41 empty bands): 24 s on 16 vCPUs (Intel Xeon).", "Together these used 21 vCPU-minutes."]}}